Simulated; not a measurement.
{"formula": "KGePo3", "space_group": "P-1", "property": "Bader charges", "method": {"name": "r²SCAN+rVV10, with Bader's analysis of the density", "program": "our DFT code", "known_error": "In our tests on over 100 crystals, our DFT code's and VASP's mean charges of an element differed by 0.01 e in the median, and by about 0.3 e at most, in perchlorates, where our DFT code's match a calculation with all the electrons."}, "notes": ["Sites are numbered by element in the order of the structure's list, and are given only where an element's atoms differ by 0.05 e or more.", "A Bader charge is not an oxidation state: in a salt it's usually smaller, and in an alloy it also counts how the atoms share the space.", "Our own script averages the atoms' charges, and gives any maximum of the density on a bond between two like atoms of a non-metal or metalloid to those atoms.", "The values leave out spin–orbit coupling.", "The remaining notes are on the crystal's structure and ground state.", "Nearly all the compounds of Po from which the hull is built are copies of like elements' compounds, so a missing competing phase is likelier than usual.", "The ground state's two gaps alone don't show whether spin–orbit coupling has inverted the bands.", "Without spin–orbit coupling, the gap in r²SCAN+rVV10 of a compound of Pb, Bi or Po can be far wider than the real one, as it is in PbTe and Bi₂Te₃."], "structure": {"cell": {"a": 7.487, "b": 7.749, "c": 8.201, "alpha": 107.33, "beta": 114.66, "gamma": 103.54}, "sites": [["K", "2i", 0.227, 0.2283, 0.3042], ["Ge", "2i", 0.143, 0.4357, 0.8776], ["Po", "2i", 0.2367, 0.6335, 0.6801], ["Po", "2i", 0.2748, 0.1424, 0.8557], ["Po", "2i", 0.2887, 0.7266, 0.249]], "relaxed_in": "r²SCAN+rVV10", "starting_structure": "a guess, made by putting other elements into another crystal's structure, with its cell estimated from like compounds, by learned potentials and a fit to DFT's volumes"}, "values": {"mean_charges_e": {"K": 0.8, "Ge": 0.2, "Po": -0.33}, "charges_of_unlike_sites_e": {"Po1": -0.24, "Po2": -0.43, "Po3": -0.32}, "mean_basin_volumes_Å3": {"K": 23.9, "Ge": 22.7, "Po": 47.1}}, "ground_state": {"method": "r²SCAN+rVV10", "program": "our DFT code", "energy_above_hull_meV_per_atom": 57, "magnetic_order": "none"}, "run_times": {"this_property": ["Our DFT code, r²SCAN+rVV10 single point with Bader charges (10 atoms, 5×5×5 k-mesh): 40 s on 16 vCPUs (Intel Xeon)."]}}